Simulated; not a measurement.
{"formula": "Hf4Ir3Cu", "space_group": "I4/mmm", "property": "electric field gradients and quadrupole couplings", "method": {"name": "r²SCAN", "program": "dft", "known_error": "These runs use's own PAW data, which differ from the ground state's."}, "notes": ["The gradients are for atoms at rest. Vzz is the tensor's principal value of largest size. A coupling is the size of eQVzz/h, for the isotope's tabulated quadrupole moment Q (Stone, IAEA, INDC(NDS)-0833, 2021). A site's number counts its element's sites in the structure's order.", "Spin–orbit coupling is left out, which can move the gradients at and beside Hf and Ir. In our tests it moved some heavy elements' by next to nothing, and Bi's in Bi₂Se₃ by over half."], "caution": "Some of these results are doubtful; see the notes after them.", "values": {"sites": {"Hf": {"Vzz_1e21_V_per_m2": -7.2, "asymmetry": 0.23, "isotope": "177Hf", "quadrupole_coupling_size_MHz": 587, "highest_NQR_line_MHz": 125}, "Ir1": {"Vzz_1e21_V_per_m2": 22.2, "asymmetry": 0.0, "Vzz_axis": "along c", "isotope": "191Ir", "quadrupole_coupling_size_MHz": 437, "highest_NQR_line_MHz": 219}, "Ir2": {"Vzz_1e21_V_per_m2": -9.33, "asymmetry": 0.0, "Vzz_axis": "along c (towards a neighbouring Cu)", "isotope": "191Ir", "quadrupole_coupling_size_MHz": 184, "highest_NQR_line_MHz": 92.1}, "Cu": {"Vzz_1e21_V_per_m2": -1.95, "asymmetry": 0.0, "isotope": "63Cu", "quadrupole_coupling_size_MHz": 10.4, "highest_NQR_line_MHz": 5.19}}}, "structure": {"cell": {"a": 4.646, "c": 12.908}, "sites": [["Hf", "8g", 0, 0.5, 0.1238], ["Ir", "2a", 0, 0, 0], ["Ir", "4e", 0, 0, 0.268], ["Cu", "2b", 0, 0, 0.5]], "relaxed_in": "r²SCAN", "starting_structure": "a calculated one from the Alexandria database"}, "ground_state": {"method": "r²SCAN", "program": "dft", "energy_above_hull_meV_per_atom": 48, "magnetic_order": "none"}, "notes_on_the_results": {"notes": ["By Löwdin's projections in the DFT code, Ir1's d orbitals hold 7.95 electrons, and dxy + dx²−y² − (dxz + dyz)/2 − dz² is −0.02, with z along the axis of Vzz; Ir2's d orbitals hold 8.00 electrons, and dxy + dx²−y² − (dxz + dyz)/2 − dz² is −0.01, with z along the axis of Vzz. These counts move charge from anions to cations, so they compare only between sites with like neighbours, and to about 0.03 electron. A positive imbalance makes Vzz more positive, but uneven p orbitals, which aren't counted, often outweigh it.", "The gradient at Ir1 and Ir2 is less sure than the known error says.", "At Hf and Cu, a coarser mesh of k-points may change the gradient by up to a quarter, or by 0.04 × 10²¹ V/m² where it is small.", "The remaining notes are on the crystal's structure and ground state.", "Another structure of this formula, one built by analogy with a form of Hf₄Co₃Cu, in space group Pmm2, lies 15 meV per atom below the crystal."]}, "run_times": {"this_property": ["r²SCAN single point with electric field gradients (8 atoms, 3,087 k-points): 2.2 min on 4 vCPUs (Intel Xeon).", "r²SCAN single point with electric field gradients on a coarser k-mesh as a check (8 atoms, 1,600 k-points): 59 s on 4 vCPUs (Intel Xeon).", "r²SCAN single point (8 atoms, 800 k-points): 40 s on 4 vCPUs (Intel Xeon).", "Together these used 15 vCPU-minutes."]}}